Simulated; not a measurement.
{"formula": "Y5Sc5Si6", "space_group": "Amm2", "property": "orbital make-up of the electronic states", "method": {"name": "r²SCAN, with Löwdin's projections of the states", "program": "our DFT code", "known_error": "In our tests on 61 crystals, our DFT code and VASP agreed within 0.05 eV on a centre and 1 point on a share nine times in ten, but another choice of orbitals often changes a share by 10 to 60% of itself, and typically moves a centre by 0.1 eV, or by 0.3 for an early metal's d and 0.7 for a metal's p."}, "notes": ["Our DFT code projects the states on free atoms' orbitals, made orthogonal by Löwdin's method, and our own script averages over energy, so counts and shares are approximate.", "A shell's centre is the mean energy of the middle 80% of its filled states, over all its element's atoms, and its marks are the means around their 10% and 90% points. Its count includes its share of the bonds, so a formally empty shell has one too.", "Energies are from the Fermi level, and states are counted down to −17 eV. A shell may have gaps between its marks, so its centre is a mean and needn't be a level. Weight in a distant band can pull a mark far out, and the centre too.", "Densities of states are of both spins, and are converged to about 5%, except beside narrow peaks and in dips. Those at the Fermi level are averaged over about 0.1 eV, so beside a steep edge they take in its tail.", "The rest of the states lies in shells that aren't named, such as most elements' outer s, or in no orbital, as between the atoms. Most metals' empty p shells aren't projected on, so their neighbours' counts and shares take in part of that weight.", "The d shells of Y and Sc are wide enough to take in part of the neighbours' states, so their weight in the filled states and at the Fermi level can be too high."], "caution": "The crystal's structure or ground state is in some doubt; see the notes after the results.", "structure": {"cell": {"a": 6.026, "b": 14.192, "c": 8.246}, "sites": [["Y", "2a", 0, 0, 0], ["Y", "4d", 0, 0.1216, 0.3723], ["Y", "4e", 0.5, 0.1226, 0.1266], ["Sc", "2b", 0.5, 0, 0.4979], ["Sc", "8f", 0.2507, 0.1662, 0.7475], ["Si", "2a", 0, 0, 0.648], ["Si", "2b", 0.5, 0, 0.8447], ["Si", "4d", 0, 0.1996, 0.0503], ["Si", "4e", 0.5, 0.1947, 0.4506]], "relaxed_in": "r²SCAN", "starting_structure": "a calculated one from the Materials Project"}, "values": {"filled_shells": {"Y 4d": {"electrons_per_atom": 2.1, "centre_eV": -1.74, "lower_mark_eV": -5.9, "upper_mark_eV": -0.3}, "Sc 3d": {"electrons_per_atom": 1.8, "centre_eV": -1.68, "lower_mark_eV": -5.1, "upper_mark_eV": -0.2}, "Si 3p": {"electrons_per_atom": 3.3, "centre_eV": -2.21, "lower_mark_eV": -3.8, "upper_mark_eV": -1.0}}, "states_at_the_fermi_level_per_eV_per_atom": 0.58, "mean_states_per_eV_per_atom_in_ranges_from_the_fermi_level": {"−1.5 to 0 eV": 0.68, "−0.3 to 0 eV": 0.65, "0 to 0.3 eV": 0.65, "0 to 1.5 eV": 0.76}, "shares_at_the_fermi_level_percent": {"Sc 3d": 51, "Y 4d": 35, "Si 3p": 5, "the rest": 8}, "states_at_the_fermi_level_per_eV_per_atom_of_its_element": {"Y 4d": 0.66, "Sc 3d": 0.95, "Si 3p": 0.084}}, "ground_state": {"method": "r²SCAN", "program": "our DFT code", "energy_above_hull_meV_per_atom": 9, "magnetic_order": "ferromagnetic", "kind_of_order_is_decided_in_this_method": false}, "notes_on_the_results": {"notes": ["Within 1.5 eV of the Fermi level the density of states, per eV and atom and averaged over about 0.1 eV, is highest (1.11) at −1.05 eV. It stays above half of that from −2.48 to −0.78 eV, which reaches beyond those 1.5 eV. Within 1.5 eV of the Fermi level it is lowest (0.19) at −0.65 eV.", "The remaining notes are on the crystal's structure and ground state.", "The magnetic order is undecided, since the lowest states are too close to rank with confidence. DFT often gives a metal weak moments that the real one lacks, so this one's may not be real."]}, "run_times": {"this_property": ["Our DFT code, r²SCAN single point with density of states, 3 runs (16 atoms, 891-point k-mesh for the density of states, spin-polarised): from 3.6 min (150 k-points) to 6.0 min (576 k-points) on 16 vCPUs (AMD EPYC), summing to 14 min."]}}